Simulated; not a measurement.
{"reaction": "HfCl4(PH3) → HfCl4 + PH3", "what": "Loss of PH3 from tetrachloro(phosphine)hafnium as a neutral molecule, in the gas", "ligands": {"PH3": "phosphine"}, "about": "Each species is calculated as one uncharged molecule in vacuum, in its lowest form found, whatever its form in a real solid, liquid or vapour. Molecules are chosen to fill series, and some have never been made.", "series": ["Loss of PH3 from MCl4(PH3) as a neutral molecule, in the gas", "Loss of L from HfCl4L as a neutral molecule, in the gas", "Loss of PH3 from Hf(PH3)Z4 as a neutral molecule, in the gas"], "method": {"program": "The DFT code, in Gaussian basis sets, with all electrons and scalar relativity (X2C).", "structures": "Shapes, conformers and spins were searched with the learned potential OrbMol-v2. The lowest few of each spin were then relaxed in PBE0-D3(BJ), which also gave the harmonic vibrations. That used x2c-TZVPPall on C and H, and the energies' basis on other atoms.", "energies": "Single points on those structures, each with a search for lower electronic states, in x2c-TZVPPall (quadruple zeta from K on) with added diffuse functions, and with no counterpoise correction. Open shells are unrestricted, and so is a singlet where that lowers it. Each species has the spin that is lowest in ωB97M-V, which is the main method. ωB97M(2) is a double hybrid.", "CCSD(T)": "On restricted Hartree–Fock orbitals, in x2c-TZVPPall, plus MP2's change on going to x2c-QZVPPall with added diffuse functions. Hf to Hg instead have cc-pwCVTZ-PP and cc-pwCVQZ-PP, with core potentials. The valence is correlated, with any shells just under it, and the rest is frozen. It isn't extrapolated to a complete basis.", "thermal_terms": "An ideal gas at 1 bar, of rigid rotors with PBE0-D3(BJ)'s unscaled harmonic vibrations. The entropy of modes under about 100 cm⁻¹ is damped by Grimme's formula. Only one conformer counts, so entropies and free energies of floppy molecules are rough. All the methods share these terms, and the spin–orbit shift.", "charges_and_bond_orders": "Intrinsic charges and spin populations come from the DFT code's own form of intrinsic atomic orbitals, and bond orders are Wiberg–Mayer indices in similar orbitals.", "spin_orbit_coupling": "Its shift is that of self-consistent two-component PBE0, in a triple-zeta basis with spin–orbit core potentials on heavy atoms. A light degenerate radical has its first-order lowering instead, and a free F, Cl or Br atom has its hydride's shift plus that lowering (an atom's from the DFT code's built-in PBE atom)."}, "check_against_measurements": "This reaction counts as unchecked, as the check had too few cases like it. On 25 measured binding enthalpies of neutral ligands (mostly CO on transition metals, and amines and ethers on group 13), ωB97M-V is off by a mean of 13 kJ/mol (12%), and misses the marks that were set beforehand.", "check_of_the_search": "Of 139 random reactions that were searched again, with 2.5 times the effort and other random starts, 0 of 263 species and 2 of 32 saddles came out over 4 kJ/mol lower. The largest fall in a barrier was 41 kJ/mol (13%). The reaction enthalpies moved by a mean of 0.1 kJ/mol (0.04%). That leaves out 1 whose repeat hadn't ended.", "products_less_reactants": {"enthalpy_at_298_K_kJ_per_mol": {"ωB97M-V": 38.8, "PBE0-D3(BJ)": 45.0, "r²SCAN-D4": 38.9, "ωB97M(2)": 41.5, "CCSD(T)": 38.7}, "agreement": "The 5 values agree on its sign. They span 6 kJ/mol, or 16% of ωB97M-V's.", "its_parts_kJ_per_mol": {"ωB97M-V electronic energy": 46.0, "spin–orbit shift": -0.1, "PBE0-D3(BJ) zero-point energy": -7.6, "heating to 298 K": 0.5}, "PBE0-D3(BJ)_entropy_at_298_K_J_per_mol_K": 133, "ωB97M-V_Gibbs_energy_at_1_bar_kJ_per_mol": {"298 K": -1, "500 K": -29, "700 K": -56}, "D3(BJ)_dispersion's_part_of_PBE0's_value_kJ_per_mol": 13.9}, "the_broken_bond_in_PBE0-D3(BJ)": {"ligand": "PH3", "distances_Å": {"Hf–P": 2.849}, "bond_order": 0.37, "relaxed_force_constant_N_per_m": 50, "ligand's_intrinsic_charge_e": 0.2, "ligand's_Bader_charge_e": 0.09, "electronic_energy_to_part_the_unrelaxed_fragments_kJ_per_mol": 79, "their_relaxation_afterwards_kJ_per_mol": {"the rest": -21, "the ligand": -5}}, "ceilings_on_the_rate": {"method": "A rough ceiling, as no path was searched: the equilibrium constant, times the rate at which the two products would rejoin if every collision of hard spheres 5 Å across did so, and at most kT/h. A barrier to rejoining, a change of spin or the need to line up makes the real rate lower, perhaps by powers of ten. It's the forward rate alone, in the high-pressure limit, so a small molecule at a reactor's pressure can be far slower, and a surface far faster. The rates aren't checked against measurements, and an error of 10 kJ/mol changes one 8-fold at 300 °C. The methods share their entropies, whose error can be tenfold too, and isn't in the spread.", "200 °C": {"log10_of_the_rate_per_s": {"ωB97M-V": 12.6, "PBE0-D3(BJ)": 11.9, "r²SCAN-D4": 12.6, "ωB97M(2)": 12.3, "CCSD(T)": 12.6}, "spread_across_methods_in_powers_of_ten": 0.7, "in_ωB97M-V": {"set_by": "the products' parting", "ΔH_kJ_per_mol": 36, "log10_of_the_prefactor_of_exp(−ΔH/RT)_per_s": 16.6}}, "300 °C": {"log10_of_the_rate_per_s": {"ωB97M-V": 13.1, "PBE0-D3(BJ)": 12.8, "r²SCAN-D4": 13.1, "ωB97M(2)": 13.1, "CCSD(T)": 13.1}, "spread_across_methods_in_powers_of_ten": 0.3, "at the cap that kT/h sets": ["ωB97M-V", "r²SCAN-D4", "ωB97M(2)", "CCSD(T)"]}, "400 °C": "In every method it's at the cap that kT/h sets, 10^13.1 per s, so the energies don't limit it."}, "species": [{"species": "HfCl4(PH3)", "name": "tetrachloro(phosphine)hafnium", "formula": "H3Cl4HfP", "spin": "singlet", "starts_relaxed": {"by the learned potential": 32, "by DFT, until clearly higher": 2}, "in_PBE0-D3(BJ)": {"bonds_to_the_centre": [{"ligand": "Cl", "count": 1, "distances_Å": {"Hf–Cl": 2.324}, "bond_order": 1.02, "relaxed_force_constant_N_per_m": 238, "ligand's_intrinsic_charge_e": -0.32}, {"ligand": "Cl", "count": 3, "distances_Å": {"Hf–Cl": 2.336}, "bond_order": 0.99, "relaxed_force_constant_N_per_m": 214, "ligand's_intrinsic_charge_e": -0.34}, {"ligand": "PH3", "count": 1, "distances_Å": {"Hf–P": 2.849}, "bond_order": 0.37, "relaxed_force_constant_N_per_m": 50, "ligand's_intrinsic_charge_e": 0.2}], "angles_degrees": {"Cl–Hf–Cl": [100, 117], "Cl–Hf–P": [80, 180]}, "centre's_charge_e": {"intrinsic": 1.15, "Bader": 2.43}, "dipole_moment_D": 4.46, "highest_filled_level_eV": -8.53, "orbital_gap_eV": 6.55, "zero_point_energy_kJ_per_mol": 82.9, "entropy_at_298_K_J_per_mol_K": 445, "strongest_harmonic_infrared_bands_[cm⁻¹,km/mol]": [[357, 27], [373, 252], [986, 69], [2462, 18], [2483, 19]], "atoms_Å": "Hf 0.000 0.000 0.000; Cl 0.411 1.649 1.585; Cl -0.579 -1.781 1.396; Cl -1.731 1.004 -1.205; Cl 2.089 -0.107 -1.039; P -0.503 -2.023 -1.942; H -0.351 -1.707 -3.307; H -1.784 -2.608 -2.000; H 0.268 -3.201 -1.908"}}, {"species": "HfCl4", "name": "hafnium tetrachloride", "formula": "Cl4Hf", "spin": "singlet", "starts_relaxed": {"by the learned potential": 16, "by DFT, until clearly higher": 3}, "in_PBE0-D3(BJ)": {"bonds_to_the_centre": [{"ligand": "Cl", "count": 4, "distances_Å": {"Hf–Cl": 2.302}, "bond_order": 1.08, "relaxed_force_constant_N_per_m": 263, "ligand's_intrinsic_charge_e": -0.31}], "angles_degrees": {"Cl–Hf–Cl": [109, 110]}, "centre's_charge_e": {"intrinsic": 1.23, "Bader": 2.42}, "dipole_moment_D": 0.0, "highest_filled_level_eV": -9.7, "orbital_gap_eV": 7.6, "zero_point_energy_kJ_per_mol": 12.5, "entropy_at_298_K_J_per_mol_K": 368, "strongest_harmonic_infrared_bands_[cm⁻¹,km/mol]": [[103, 8], [397, 250]], "atoms_Å": "Hf 0.000 0.000 0.000; Cl 0.549 -2.233 0.125; Cl 0.094 0.694 -2.193; Cl 1.488 1.227 1.257; Cl -2.131 0.312 0.813"}}, {"species": "PH3", "name": "phosphine", "formula": "H3P", "smiles": "P", "spin": "singlet"}], "run_times": ["search over shapes, conformers and spins, with the learned potential OrbMol-v2, 3 runs (4 to 9 atoms): 8 to 46 s each on 4 vCPUs (AMD EPYC).", "PBE0-D3(BJ) relaxations and vibrations, in the DFT code (9 atoms): 372 s on 8 vCPUs (AMD EPYC).", "single points in four functionals, with PBE0's charges and bond orders, in the DFT code (9 atoms): 112 s on 8 vCPUs (AMD EPYC).", "PBE0-D3(BJ) relaxations and vibrations, in the DFT code, 2 runs (4 to 5 atoms): 8 to 268 s each on 4 vCPUs (AMD EPYC).", "single points in four functionals, with PBE0's charges and bond orders, in the DFT code, 2 runs (4 to 5 atoms): 8 to 47 s each on 4 vCPUs (AMD EPYC).", "PBE0 single points without and with spin–orbit coupling, in the DFT code, 3 runs (4 to 9 atoms): 3 to 19 s each on 4 vCPUs (AMD EPYC).", "CCSD(T) in a triple-zeta basis, and MP2 in a quadruple-zeta one, in the DFT code, 2 runs (5 to 9 atoms): 23 to 128 s each on 16 vCPUs (AMD EPYC).", "CCSD(T) in a triple-zeta basis, and MP2 in a quadruple-zeta one, in the DFT code (4 atoms): 4 s on 4 vCPUs (AMD EPYC).", "PBE0-D3(BJ) single points of the two unrelaxed fragments, in the DFT code (5 atoms): 14 s on 4 vCPUs (AMD EPYC)."]}